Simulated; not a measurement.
{"formula": "KNiFeF6", "space_group": "P312", "property": "magnetic ground state among collinear orders", "method": {"name": "r²SCAN+U (U = 2.4 eV on Ni and 2.5 eV on Fe)", "program": "dft", "known_error": "On oxides and halides with a U in our tests, it told rightly whether a magnet has a net moment or is an antiferromagnet in 158 of 184, missed measured ordered moments by 0.3 μB on average, and gave an order to 10 of 11 that really have none. Its competing phases and elements may have used any of our builds. Put on one zero, their energies agreed within 0.13 meV per atom in nine of ten, but about one magnetic run in fifty ended in another state."}, "notes": ["The moments are spins alone, and a site's is that within a sphere whose radius is about 0.4 of its atom's shortest bond.", "In our tests on five chlorides and bromides, the gap in r²SCAN with a U was up to 1.5 eV too narrow. We have tested no fluoride, whose gap may be several eV too narrow."], "caution": "Some of these results are doubtful; see the notes after them.", "structure": {"cell": {"a": 5.276, "c": 5.699}, "sites": [["K", "1a", 0, 0, 0], ["Ni", "1d", "1/3", "2/3", 0.5], ["Fe", "1f", "2/3", "1/3", 0.5], ["F", "6l", 0.3795, 0.0089, 0.6892]], "relaxed_in": "r²SCAN+U (U = 2.4 eV on Ni and 2.5 eV on Fe)", "starting_structure": "a calculated one from the Alexandria database"}, "values": {"magnetic_order": "ferrimagnetic", "kind_of_order_is_decided_in_this_method": false, "net_moment_μB_per_formula_unit": 3.0, "magnetisation_T": 0.25, "site_moments_μB": {"Ni": -1.75, "Fe": 4.09, "F": 0.06}, "list_of_orders": [{"order": "spins opposed in all of the Fe–Ni pairs at 3.04 Å and all of the Ni–Ni pairs at 5.72 Å", "energy_meV_per_magnetic_atom": -1.1}, {"order": "the ground state's order (spins opposed in all of the Fe–Ni pairs at 3.04 Å and none of the Ni–Ni pairs at 5.72 Å)", "energy_meV_per_magnetic_atom": -1.1}, {"order": "spins opposed in 2/3 of the Fe–Ni pairs at 3.04 Å and all of the Ni–Ni pairs at 5.72 Å", "energy_meV_per_magnetic_atom": -0.8}, {"order": "parallel spins", "energy_meV_per_magnetic_atom": 0}]}, "ground_state": {"method": "r²SCAN+U", "program": "dft", "energy_above_hull_meV_per_atom": 20}, "notes_on_the_results": {"notes": ["By their coarse meshes of k-points, the list's energies can be several meV off.", "The magnetic order is undecided, since the lowest states are too close to rank with confidence. One of them has opposed spins and no net moment, and the values are for another. Spins are opposed in all of the Fe–Ni pairs at 3.05 Å.", "This is the lowest state found from nine collinear starts. The list's distances and energies, per Ni or Fe atom, are from rougher runs with fewer k-points, on the structure relaxed from parallel spins. With the two compared states relaxed and with the full k-points, this state lies 1.6 meV per Ni or Fe atom below parallel spins. The list leaves out further states, from −0.8 up."]}}